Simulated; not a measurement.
{"property": "energy of a planar fault", "host": "SiC", "host_structure": "zinc-blende", "fault": "extrinsic stacking fault on (1 1 1)", "series": ["The extrinsic stacking fault on (1 1 1) in zinc-blende crystals", "Planar faults in zinc-blende SiC"], "definition": "The energy is the excess over the perfect crystal, for each unit of the fault's area. A negative energy means that the faulted crystal lies below the perfect one.", "method": "r²SCAN, with plane waves and PAW, in a periodic cell of 38 atoms with no vacuum, and one fault in its 48 Å. The stacking defines the structure, so none was searched for. The atoms and the cell relaxed along the normal, keeping the threefold symmetry. The plane waves faded out smoothly about a cutoff of 390 eV, with Gaussian smearing of 0.01 eV, and energies are taken to zero width. It was relaxed on 9×9×1 k-points, and its energy is on 15×15×1. The DFT code's search for lower electronic states ran on each final structure, and included magnetic ones. HSE06, PBEsol and LDA repeated it as single points on r²SCAN's structures, at 390, 390 and 390 eV. The structures were scaled by 1.000 for PBEsol and 0.994 for LDA, which brings the pure host to that functional's own volume. HSE06 took the coarser mesh, and its energies add r²SCAN's change from that to the finer one. TASK gave band edges alone. There is no spin–orbit coupling, and no vibration or temperature. Neighbours are listed out to 2.30 Å, or to 1.22 times the nearest one's distance if that is more.", "known_errors": "Against measured intrinsic, I2 and single Shockley faults in 20 semiconductors, the median error was 10% (6 mJ/m²) in r²SCAN, 11% in HSE06, 18% in PBEsol and 29% in LDA. r²SCAN missed by a factor of 1.7 to 4.6 in ZnO, where it was low, and in GaN, InN, BeO, ZnS and ZnSe, where it was high. Other stackings' energies weren't checked. Cells half as long again moved 14 faults' energies by 1.2 mJ/m² (0.5%) on average, and at most by 9 (2.5%).", "fault_energy_mJ_per_m2": {"r2SCAN": -1.0, "HSE06": -9.9, "PBEsol": -23.4, "LDA": -21.9}, "agreement": "A method is within 2 of zero, so the sign is unsure. They span 22.4, or 159% of their mean size.", "band_edges": {"about": "These are one-electron levels of the repeated cell, with no exciton. Each shift is from the perfect crystal's edge, aligned by the atoms' potentials midway between faults, and a narrowing over the gap means that the bands overlap. r²SCAN looked for the edges at the crystal's valleys and along lines of the plane's zone, and the other functionals took its best k-points, which are in the cell's first two reciprocal vectors. A share is a level's within 5 Å of a fault's middle, where 21% of the atoms lie. A level that the fault binds weakly or repels depends on the faults' spacing, and on the field that their steps of potential leave between them. A shift away from the gap comes from the repetition, and a lone fault has none. Against 12 measured falls of an exciton's energy at stacking faults, HSE06's narrowing had a median error of 23% (0.03 eV). It was within 15% for six of seven faults in 4H-SiC and 78% too large for the (4,1) fault, and 31 to 52% too small in GaN, ZnO and GaAs. Other boundaries' levels weren't checked. Cells half as long again moved five narrowings by 0.02 eV (14%) on average, and more than doubled 3C-SiC's, which is polar.", "HSE06": {"perfect_gap_eV": 2.226, "narrowing_eV": 0.015, "last_filled_level": {"shift_eV": 0.056, "share_near_a_fault": 0.39, "k_in_the_plane": [0.0, 0.0]}, "first_empty_level": {"shift_eV": 0.041, "share_near_a_fault": 0.03, "k_in_the_plane": [0.5, 0.0]}}, "r2SCAN": {"perfect_gap_eV": 1.723, "narrowing_eV": 0.013, "last_filled_level": {"shift_eV": 0.053, "share_near_a_fault": 0.37, "k_in_the_plane": [0.0, 0.0]}, "first_empty_level": {"shift_eV": 0.04, "share_near_a_fault": 0.03, "k_in_the_plane": [0.5, 0.0]}}, "TASK": {"perfect_gap_eV": 1.994, "narrowing_eV": 0.021, "last_filled_level": {"shift_eV": 0.061, "share_near_a_fault": 0.35, "k_in_the_plane": [0.0, 0.0]}, "first_empty_level": {"shift_eV": 0.04, "share_near_a_fault": 0.03, "k_in_the_plane": [0.5, 0.0]}}, "agreement_on_the_narrowing": "The methods agree on the sign. They span 0.008, or 49% of their mean size."}, "rise_in_an_electron's_potential_energy_across_the_fault_towards_the_cation_face_eV": {"r2SCAN": 0.253, "HSE06": 0.257, "PBEsol": 0.243, "LDA": 0.244}, "at_the_fault_r2SCAN": {"energy_for_each_cell_of_the_plane_meV": -0.5, "area_of_that_cell_ang2": 8.22, "on_the_coarser_mesh_mJ_per_m2": -1.0, "expansion_along_the_normal_ang": 0.015, "before_relaxing_mJ_per_m2": 1.2, "layers_by_cubic_or_hexagonal_stacking": "cccccccchchcccccccc", "nearest_inequivalent_atoms": [{"element": "C", "height_ang": -4.1, "stacking": "cubic", "neighbours_ang": "4 Si at 1.888", "bader_charge_e": -2.89}, {"element": "Si", "height_ang": -3.47, "stacking": "hexagonal", "neighbours_ang": "4 C at 1.889", "bader_charge_e": 2.88}, {"element": "C", "height_ang": -1.57, "stacking": "hexagonal", "neighbours_ang": "3 Si at 1.885, 1 Si at 1.892", "bader_charge_e": -2.89}, {"element": "Si", "height_ang": -0.95, "stacking": "cubic", "neighbours_ang": "4 C at 1.885", "bader_charge_e": 2.9}, {"element": "C", "height_ang": 0.94, "stacking": "cubic", "neighbours_ang": "4 Si at 1.887", "bader_charge_e": -2.89}, {"element": "Si", "height_ang": 1.57, "stacking": "hexagonal", "neighbours_ang": "4 C at 1.889", "bader_charge_e": 2.88}, {"element": "C", "height_ang": 3.47, "stacking": "hexagonal", "neighbours_ang": "3 Si at 1.886, 1 Si at 1.892", "bader_charge_e": -2.89}, {"element": "Si", "height_ang": 4.09, "stacking": "cubic", "neighbours_ang": "4 C at 1.886", "bader_charge_e": 2.9}]}, "perfect_crystal_r2SCAN": {"space_group": "F-43m (216)", "unstrained_cell_to_which_the_indices_refer": {"a_ang": 4.356, "b_ang": 4.356, "c_ang": 4.356, "alpha": 90.0, "beta": 90.0, "gamma": 90.0}, "bulk_modulus_at_fixed_shape_and_sites_GPa": 227, "unstrained_gap_eV": 1.72, "atoms": [{"element": "C", "neighbours_ang": "4 Si at 1.886", "bader_charge_e": -2.89}, {"element": "Si", "neighbours_ang": "4 C at 1.886", "bader_charge_e": 2.89}]}, "structure_r2SCAN": {"space_group": "P3m1 (156)", "cell_ang": [[3.08, 0.0, 0.0], [1.54, 2.668, 0.0], [0.0, 0.0, 47.803]], "atoms_ang": ["Si 0.000 0.000 -0.008", "C 0.000 0.000 1.879", "Si 3.080 1.779 2.507", "C 3.080 1.779 4.394", "Si 1.540 0.889 5.022", "C 1.540 0.889 6.909", "Si 0.000 0.000 7.538", "C 0.000 0.000 9.425", "Si 3.080 1.779 10.053", "C 3.080 1.779 11.940", "Si 1.540 0.889 12.568", "C 1.540 0.889 14.455", "Si 0.000 0.000 15.083", "C 0.000 0.000 16.970", "Si 3.080 1.779 17.598", "C 3.080 1.779 19.485", "Si 1.540 0.889 20.117", "C 1.540 0.889 22.010", "Si 3.080 1.779 22.636", "C 3.080 1.779 24.522", "Si 0.000 0.000 25.155", "C 0.000 0.000 27.047", "Si 3.080 1.779 27.674", "C 3.080 1.779 29.561", "Si 1.540 0.889 30.189", "C 1.540 0.889 32.076", "Si 0.000 0.000 32.704", "C 0.000 0.000 34.591", "Si 3.080 1.779 35.219", "C 3.080 1.779 37.107", "Si 1.540 0.889 37.735", "C 1.540 0.889 39.622", "Si 0.000 0.000 40.250", "C 0.000 0.000 42.137", "Si 3.080 1.779 42.765", "C 3.080 1.779 44.652", "Si 1.540 0.889 45.280", "C 1.540 0.889 47.167"]}, "run_times": ["r²SCAN relaxation of the perfect crystal, in the DFT code (2 atoms): 8 s on 8 vCPUs (AMD EPYC).", "r²SCAN relaxation of a fault, with single points of it and of the perfect crystal, in the DFT code (38 atoms): 78 s on 16 vCPUs (AMD EPYC).", "HSE06 single points on r²SCAN's structures, in the DFT code (38 atoms): 534 s on 16 vCPUs (Intel Xeon Platinum 8488C).", "PBEsol search for the perfect crystal's volume, in the DFT code (2 atoms): 3 s on 8 vCPUs (AMD EPYC).", "PBEsol single points on r²SCAN's structures, in the DFT code (38 atoms): 90 s on 16 vCPUs (Intel Xeon).", "LDA search for the perfect crystal's volume, in the DFT code (2 atoms): 4 s on 8 vCPUs (AMD EPYC).", "LDA single points on r²SCAN's structures, in the DFT code (38 atoms): 65 s on 16 vCPUs (Intel Xeon).", "TASK single points on r²SCAN's structures, in the DFT code (38 atoms): 205 s on 16 vCPUs (Intel Xeon)."]}